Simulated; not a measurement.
{"formula": "CuScSnSe3", "space_group": "Cmcm", "property": "orbital make-up of the electronic states", "method": {"name": "r²SCAN, with Löwdin's projections of the states", "program": "our DFT code", "known_error": "In our tests on 61 crystals, our DFT code and VASP agreed within 0.05 eV on a centre and 1 point on a share nine times in ten, but another choice of orbitals often changes a share by 10 to 60% of itself, and typically moves a centre by 0.1 eV, or by 0.3 for an early metal's d and 0.7 for a metal's p."}, "notes": ["Our DFT code projects the states on free atoms' orbitals, made orthogonal by Löwdin's method, and our own script averages over energy, so counts and shares are approximate.", "A shell's centre is the mean energy of the middle 80% of its filled states, over all its element's atoms, and its marks are the means around their 10% and 90% points. Its count includes its share of the bonds, so a formally empty shell has one too.", "Energies are from the valence-band top, and states are counted down to −12 eV, or −17 for Sc 3d, Sn 5s, Sn 5p and Se 4p. A shell may have gaps between its marks, so its centre is a mean and needn't be a level. Weight in a distant band can pull a mark far out, and the centre too.", "The shares of the highest filled and the lowest empty state are means over any states that are degenerate with them. Those within 0.3 eV can differ, since a flatter band nearby can outweigh that state.", "The rest of the states lies in shells that aren't named, such as most elements' outer s, or in no orbital, as between the atoms. Most metals' empty p shells aren't projected on, so their neighbours' counts and shares take in part of that weight.", "The d shell of Sc is wide enough to take in part of the neighbours' states, so its weight in the filled states can be too high.", "These states are calculated without spin–orbit coupling, which would split Se 4p and Sn 5p.", "The remaining notes are on the crystal's structure and ground state.", "r²SCAN puts Cu's and Ag's filled d levels too high, so such a compound's gap is typically 0.6 to 1.1 eV too narrow, and can close."], "structure": {"cell": {"a": 3.914, "b": 13.302, "c": 10.116}, "sites": [["Cu", "4c", 0, 0.4699, 0.25], ["Sc", "4a", 0, 0, 0], ["Sn", "4c", 0, 0.7604, 0.25], ["Se", "4c", 0, 0.0805, 0.25], ["Se", "8f", 0, 0.3625, 0.0583]], "relaxed_in": "r²SCAN", "starting_structure": "a calculated one from the Open Quantum Materials Database"}, "values": {"filled_shells": {"Cu 3d": {"electrons_per_atom": 9.7, "centre_eV": -2.31, "lower_mark_eV": -3.7, "upper_mark_eV": -1.0}, "Sc 3d": {"electrons_per_atom": 1.7, "centre_eV": null, "lower_mark_eV": null, "upper_mark_eV": -0.9}, "Sn 5s": {"electrons_per_atom": 1.9, "centre_eV": -6.11, "lower_mark_eV": -8.2, "upper_mark_eV": -1.6}, "Sn 5p": {"electrons_per_atom": 1.6, "centre_eV": null, "lower_mark_eV": null, "upper_mark_eV": -1.5}, "Se 4p": {"electrons_per_atom": 4.7, "centre_eV": -3.1, "lower_mark_eV": -5.4, "upper_mark_eV": -0.9}}, "shares_within_0.3_eV_of_the_valence_band_top_percent": {"Se 4p": 58, "Cu 3d": 25, "Sn 5s": 7, "Sc 3d": 5, "Sn 5p": 2, "the rest": 3}, "shares_within_0.3_eV_of_the_conduction_band_bottom_percent": {"Sc 3d": 40, "Sn 5p": 38, "Se 4p": 9, "Cu 3d": 3, "the rest": 9}, "shares_of_the_highest_filled_state_percent": {"Se 4p": 53, "Cu 3d": 27, "Sn 5s": 16, "Sn 5p": 2, "the rest": 4}, "shares_of_the_lowest_empty_state_percent": {"Sc 3d": 43, "Sn 5p": 39, "Se 4p": 6, "Cu 3d": 2, "the rest": 10}}, "ground_state": {"method": "r²SCAN", "program": "our DFT code", "energy_above_hull_meV_per_atom": 50, "magnetic_order": "none"}, "notes_on_the_results": {"notes": ["Part of Sc 3d lies far down, among the s bands, which pull its lower mark down to −8.8 eV, and can pull its centre too, which comes out at −2.82 eV, so neither is given as a value.", "Part of Sn 5p lies far down, among the s bands, which pull its lower mark down to −12.8 eV, and can pull its centre too, which comes out at −4.68 eV, so neither is given as a value."]}, "run_times": {"this_property": ["Our DFT code, r²SCAN single point with density of states (12 atoms, 192 k-points, 1,350-point k-mesh for the density of states): 23 s on 16 vCPUs (AMD EPYC)."]}}